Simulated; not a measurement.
{"formula": "Ti3VNi2", "space_group": "Pmma", "property": "altermagnetism and spin splitting", "method": {"name": "r²SCAN", "program": "dft", "known_error": "Its classing of a given order agreed with a second analysis for all 137 antiferromagnets in our tests, so it is as sure as the calculated order and structure."}, "notes": ["These values belong to the calculated collinear order, which may well not be the real one, and another order would have others.", "The remaining notes are on the crystal's structure and ground state.", "r²SCAN can give a metal moments that are too large, or that the real one lacks, and can choose the wrong order."], "caution": "The crystal's structure or ground state is in some doubt; see the notes after the results.", "structure": {"cell": {"a": 4.242, "b": 8.745, "c": 4.549}, "sites": [["Ti", "2e", 0.25, 0, 0.227], ["Ti", "4k", 0.25, 0.3232, 0.237], ["V", "2f", 0.25, 0.5, 0.7334], ["Ni", "4k", 0.25, 0.1548, 0.6895]], "relaxed_in": "r²SCAN", "starting_structure": "a calculated one from the Alexandria database"}, "values": {"is_altermagnet": false, "largest_spin_moment_within_a_sphere_μB": 1.52}, "ground_state": {"method": "r²SCAN", "program": "dft", "energy_above_hull_meV_per_atom": 30, "magnetic_order": "antiferromagnetic"}, "notes_on_the_results": {"notes": ["In the calculated order, spins are parallel out to 3.00 Å, and opposed in all of the V–V pairs at 3.22 Å and in none at 4.24 Å. The real crystal's pattern can be another.", "It isn't an altermagnet, since a translation takes one spin's atoms to the other's, which makes the two spins' bands the same at every k-point. None of the orders that were searched is one.", "The remaining notes are on the crystal's structure and ground state.", "The crystal's relaxation began in space group P4/mmm with 6 atoms in the primitive cell, and didn't keep that symmetry.", "Against the structure on which the magnetic orders were first compared, the lowest one's relaxation strains the crystal by up to 4.8% and shifts atoms by up to 0.26 Å."]}}